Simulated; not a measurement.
{"step": "AlCl3* → AlCl2* + Cl*", "covered_by": "PF3*, 3 in the cell, or 3.3 a nm²", "face": "CoAl(110)", "about": "Part of a network of reactions for the thermal atomic layer deposition of CoAl on itself. The slab was cut from the crystal at rev-vdW-DF2's lattice (a = 2.839 Å), and is 6.2 Å thick, with its lowest 50% of atoms held and Al and Co outermost. It's the face that NiAl and RhAl have lowest in rev-vdW-DF2, and its surface energy is 5% above that of CoAl's own lowest, (210), at the middle of the film's range of chemical potentials. In rev-vdW-DF2's tests of this slab with Cl, CO and an adatom, a finer k-mesh than the energies' moved an energy of adsorption by up to 0.02 eV (0.8%), a wider cell (where the site was the same) by 0.006 eV (0.3%), and more held layers by 0.04 eV (1.9%), where the percentages are of those energies' mean size. The clean slab has no moment in rev-vdW-DF2, but r²SCAN+rVV10 has a magnetic state that is 41 meV an atom lower, which isn't used.", "method": "Plane-wave PAW DFT in our DFT code. rev-vdW-DF2 made the structures and vibrations, from starts that learned potentials proposed, and r²SCAN+rVV10, optB88-vdW and RPBE are single points on those structures. optB88-vdW is close kin to rev-vdW-DF2, so their agreement shows little. RPBE has no dispersion, so it binds large fragments too weakly, to the slab and to each other. A star marks what is adsorbed. Energies are electronic, with no zero-point energy unless they say so. PET-MAD ran with D3 dispersion. The slab is Al32Co32, with its lowest 32 atoms held, in a cell of 0.91 nm² by 22.5 Å, with a dipole correction. Its k-mesh is 2×2 shifted for structures and 3×3 shifted for energies, which are extrapolated from a Gaussian smearing of 0.2 eV. Each energy had a search for lower electronic states. rev-vdW-DF2's also tested for a magnet, and the other methods have spin only where it found one. In a bond or a structure the slab's atoms are marked (s) and the layer's (l), and z is from the slab's highest atom under the layer alone. Atoms count as bonded within 1.22 times the sum of their covalent radii plus 0.1 Å, and hollows of different stacking aren't told apart. Wavenumbers are with the slab held still, so by the reduced mass the stretch of a bond to one of its atoms is too low, by up to about half where that atom is much the lighter. The layer is held still too, so the stretch of a heavy atom's bond to one of its light atoms can be several times too low. The layer's copies are spectators, and whatever the equation names is added to them. Every structure has that same count, which stay whole on the slab but are arranged anew, and its energy is taken against the layer alone, as its own search arranged it, which needn't be the lowest way. What is added can squeeze the spectators into the rest of a small cell, which can cost more than on a wide face at this coverage. Only a metal atom that is added, bare or in a complex, may bond to spectators, and not if one of its ligands is their like. Any other bond to one counts as another species, and so as another step. Whether such a layer would form, or last at a process's temperature, isn't tested here. Each reactant and product is at its lowest found, in a cell of its own with the whole layer. But AlCl3* was sought by landing the free molecule, so a lower form may lie behind a barrier. A path may pass through such a form, and the values still count from the given one.", "the_layer_alone_in_rev-vdW-DF2": {"copies_by_their_bonds": {"P to 1 Co": 3}}, "search": "The learned potential PET-MAD began 18 scans and 40 guesses with the bonds half made, tried tops in 64 further arrangements of the spectators, and refined the lowest. DFT tried 3 of its lowest paths, and a lower one may exist. Moves between sites, of the spectators too, are taken to be faster than the step.", "known_errors": ["Against 15 barriers of small molecules on Ru, Rh, Ir and NiAl, derived from measurements (three are those of functionals that match molecular beams, one of them RPBE), the mean absolute error was 0.41 eV (46% of the mean size) in rev-vdW-DF2, 0.50 (55%) in r²SCAN+rVV10, 0.35 (39%) in optB88-vdW and 0.16 (18%) in RPBE. On average rev-vdW-DF2 put the 7 from the gas 0.56 eV (77%) too low, the 5 splittings on the surface 0.29 eV (31%) too low and the 3 recombinations 0.28 eV (22%) too high. In rev-vdW-DF2, 29 differences between them of over 0.2 eV (0.87 on average) were 58% off, and 86% had the right sign. So rev-vdW-DF2 missed our pass mark (0.2 eV and 25%, with differences under 50% off and 85% right in sign). RPBE met it. Trends between faces are barely tested. No measured case had a halogen, a precursor or a large ligand, or was on Mo or a silicide.", "In all 26 whole reactions that were checked against tabulated enthalpies (of metal halides, carbonyls and RuO₄), all four methods put the way from the gaseous precursor to the film too far uphill, by a mean 1.6 to 1.9 eV a molecule (47% to 57% of the mean size). Their spread doesn't show this error, and how it's shared among the steps is unknown.", "That check is of clean faces. Among spectators only two values were checked, water's binding among O on Ru and CO's barrier to burning among O on Rh (with 0.44 of a layer, against the measured 0.5), and the mean absolute error was 0.18 eV (20% of the mean size) in rev-vdW-DF2, 0.33 (37%) in r²SCAN+rVV10, 0.18 (21%) in optB88-vdW and 0.27 (30%) in RPBE. These are too few for a pass.", "A lower arrangement may exist. A fragment that is no step's reactant has seldom had such a start.", "Of 161 random states and tops on covered faces, a search twice as long from another seed found one lower by over 0.1 eV for 29 (18%), by 1.12 eV at most, and only a higher one for 25. It found one for 1 of the 2 that had none.", "In 14 random cases with no spin in the narrower cells, VASP's r²SCAN+rVV10 gave the saddles' heights over their two ends within 0.008 eV of this program's on average (1.0% of their mean size), and 0.04 eV at worst."], "outcome": "The top is a saddle that was converged on DFT's forces, with a negative curvature along its mode. DFT relaxations from its two sides gave the structures before and after it. Those could stop at 0.05 eV/Å, so either may be a shelf and no true minimum.", "top_above_the_reactants_eV": {"covered": {"rev-vdW-DF2": 0.34, "r²SCAN+rVV10": 0.41, "optB88-vdW": 0.39, "RPBE": 0.43, "range": "0.09 eV, 23% of their mean size (0.07 eV without RPBE)"}, "clean": {"r²SCAN+rVV10": 0.2, "optB88-vdW": 0.43, "RPBE": 0.48}}, "top_above_the_free_molecule_eV": {"covered": {"rev-vdW-DF2": -1.56, "r²SCAN+rVV10": -1.89, "optB88-vdW": -1.53, "RPBE": 0.19, "range": "2.08 eV, 161% of their mean size (0.36 eV without RPBE)", "signs": "differ, but only by RPBE's"}, "clean": {"r²SCAN+rVV10": -1.87, "optB88-vdW": -1.53, "RPBE": -0.49}}, "rise_of_the_top_from_the_clean_face_eV": {"r²SCAN+rVV10": -0.03, "optB88-vdW": -0.01, "RPBE": 0.68, "signs": "too near zero to tell"}, "entrance": "PET-MAD pressed the molecule through the layer onto the slab and lifted it off in several ways, and DFT relaxed only the highest point of the lowest one or two, with the height of its centre held and springs that keep its bonds from stretching far, which can raise it. A point whose layer then moved by over 0.8 Å is passed over, so the easiest way in may be lower. It lay 4.7 Å from the slab, and at -0.41 eV against the free molecule in rev-vdW-DF2. So no clear barrier over the gas was seen, but the potential may hide one further in. The layer moved by up to 0.3 Å in that relaxation, so a point further in may lie higher.", "rates": {"about": "By transition-state theory, at kT/h over the highest in free energy of the top and the two sides, with no tunnelling, diffusion or count of equivalent paths. Where two fragments meet, a constant is per site, and is to be multiplied by both coverages. The adsorbate's atoms vibrate harmonically on a rigid slab, with imaginary modes and those under 50 cm⁻¹ raised to that, which understates the entropy of what is loosely bound. They leave out the layer's own vibrations and the entropy of its arrangements. The products apart have no energy here, so no rise to them is counted.", "°C": [200, 300, 400], "forward": {"rev-vdW-DF2_zero_point_change_to_the_top_eV": -0.02, "rev-vdW-DF2_prefactor_over_the_top_at_300_°C_per_s": "6.5e+12", "log10_rate_constant_per_s": {"rev-vdW-DF2": [9.3, 10.0, 10.4], "r²SCAN+rVV10": [8.6, 9.4, 9.9], "optB88-vdW": [8.9, 9.6, 10.1], "RPBE": [8.4, 9.2, 9.8], "range": [0.9, 0.8, 0.6], "range_without_RPBE": [0.7, 0.6, 0.5]}}, "from_the_gas": {"about": "Of an ideal gas that is trapped at every collision, and then either leaves or takes this step, on 15 sites a nm². It assumes a free way to where the path begins, which may be a ready hole in the layer, so the real chance may be orders of magnitude lower.", "collisions_per_site_and_s_at_10_Pa": [7000.0, 6400.0, 5900.0], "log10_chance_per_collision_if_the_way_in_is_free": {"rev-vdW-DF2": [0.0, 0.0, 0.0], "r²SCAN+rVV10": [0.0, 0.0, 0.0], "optB88-vdW": [0.0, 0.0, 0.0], "RPBE": [-6.6, -6.0, -5.6], "range": [6.6, 6.0, 5.6], "range_without_RPBE": [0.0, 0.0, 0.0]}}}, "in_rev-vdW-DF2": {"apart": {"AlCl3*": "Al to 2 Al and 1 Co; Cl to 2 Al and 1 Co; Cl to 1 Co"}, "along_the_path": {"before": {"eV_against_the_top_on_the_structures_mesh": -0.35, "parting_Al1–Cl2_Å": 2.29, "bonded": "Al to 2 Al and 1 Co; Cl to 1 Co; Cl to 2 Al and 1 Co"}, "top": {"eV_against_the_top_on_the_structures_mesh": 0.0, "parting_Al1–Cl2_Å": 2.83, "bonded": "Al to 2 Al and 2 Co; Cl to 1 Al and 1 Co; Cl to 2 Al and 1 Co"}, "after": {"eV_against_the_top_on_the_structures_mesh": -0.4, "parting_Al1–Cl2_Å": 3.21, "bonded": "Al to 2 Al and 2 Co; Cl to 1 Al and 2 Co; Cl to 2 Al and 1 Co"}}, "at_the_top": {"bonds_to_the_slab_Å": {"Al1–Co(s)": [2.25, 2.86], "Al1–Al(s)": [2.84, 2.97], "Cl2–Co(s)": [2.31], "Cl2–Al(s)": [2.61], "Cl3–Co(s)": [2.42], "Cl3–Al(s)": [2.58, 2.67]}, "own_bonds_Å": {"Al1–Cl2": 2.83, "Al1–Cl3": 2.82, "Al1–Cl4": 2.09}, "bader_charge_e": -0.38, "bader_charges_e": {"Al1": 1.72, "Cl2": -0.63, "Cl3": -0.71, "Cl4": -0.76}, "work_function_eV": {"the_layer_alone": 5.49, "with_it": 5.69}, "wavenumbers_cm-1": "114i 66 69 87 98 109 129 146 189 220 228 568", "to_the_nearest_spectators_Å": ["Cl2–F(l) 3.21", "Cl3–P(l) 3.26", "Cl3–P(l) 3.34"], "structure_Å": "Al1 0.00 0.00 1.85; Cl2 1.05 2.62 2.02; Cl3 2.64 -0.97 1.97; Cl4 -0.37 -0.16 3.90; Al(s) 1.15 -1.71 -0.11; Al(s) -2.14 0.68 -0.10; Co(s) -1.27 -1.59 -0.16; Co(s) 0.27 0.59 -0.30; Al(s) -0.51 2.93 -0.04; Co(s) 1.94 2.87 -0.10; Al(s) 2.76 0.62 -0.05; Co(s) 3.62 -1.70 -0.11; F(l) 2.31 5.43 2.91; P(l) 5.43 0.72 2.03; P(l) 1.72 -4.19 2.01"}}, "notes": ["Past the top further bonds part, to give AlCl* + 2 Cl*, so the path doesn't end at the equation's products."], "doubts": ["Some of these results are doubtful; see the notes after them."], "notes_on_the_results": {"doubts": ["In rev-vdW-DF2 2 of 5 starts of AlCl3* on the clean face didn't stay as they were. The lowest of those became AlCl2* + Cl*, 0.40 eV below the given state, which may be short-lived.", "On PET-MAD 66 of 112 starts of AlCl3* on the clean face broke up, so it may split as it lands. Its state is only the lowest that stayed whole."]}, "run_times": ["a search for a fragment's layers with the learned potential PET-MAD (96 atoms): 2,030 s on 16 vCPUs (AMD EPYC).", "anneals by molecular dynamics, and relaxations with a learned potential, and not DFT (76 atoms): 91 s on one shared H100.", "relaxations with a learned potential, and not DFT (76 atoms): 1 s on one shared H100.", "rev-vdW-DF2 relaxation of a slab in our DFT code, 5 runs (76 atoms): 34 to 89 s each on 16 vCPUs (AMD EPYC, Intel Xeon).", "rev-vdW-DF2 single point on a slab in our DFT code, with a search for lower electronic states, 3 runs (76 to 80 atoms): 18 to 1,226 s each on 16 vCPUs (AMD EPYC).", "a search for a fragment's poses with the learned potential PET-MAD (68 atoms): 570 s on 16 vCPUs (AMD EPYC).", "a search for a step's saddles with the learned potential PET-MAD, 2 runs (68 to 80 atoms): 1,077 to 1,561 s each on 16 vCPUs (AMD EPYC).", "a search for a fragment's poses among spectators with the learned potential PET-MAD (80 atoms): 584 s on 16 vCPUs (AMD EPYC).", "rev-vdW-DF2 search for a saddle and its ends in our DFT code, with the learned potential PET-MAD choosing the steps (80 atoms): 645 s on 16 vCPUs (Intel Xeon).", "r²SCAN+rVV10 single point on a slab in our DFT code, with a search for lower electronic states, 2 runs (76 to 80 atoms): 135 to 191 s each on 16 vCPUs (AMD EPYC, Intel Xeon).", "optB88-vdW single point on a slab in our DFT code, with a search for lower electronic states, 2 runs (76 to 80 atoms): 42 to 49 s each on 16 vCPUs (AMD EPYC, Intel Xeon).", "RPBE single point on a slab in our DFT code, with a search for lower electronic states, 2 runs (76 to 80 atoms): 21 to 28 s each on 16 vCPUs (AMD EPYC).", "rev-vdW-DF2 force constants of an adsorbate by finite differences in our DFT code (80 atoms): 362 s on 16 vCPUs (Intel Xeon)."]}